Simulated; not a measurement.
{"formula": "Li2VO2F", "space_group": "C2/m", "property": "relaxed structure and formation energy", "method": {"name": "r²SCAN+U (U = 1 eV on V)", "program": "dft", "known_error": "On oxides and halides with a U in our tests, it missed measured formation enthalpies by 0.03 eV per atom and volumes by 1% on average. Its competing phases and elements may have used any of our builds. Put on one zero, their energies agreed within 0.13 meV per atom in nine of ten, but about one magnetic run in fifty ended in another state."}, "notes": ["A learned potential took the relaxation's first steps, and DFT finished it. No distortion of lower symmetry was looked for, except any that an order of spins or orbitals brings, so the crystal may be unstable against one.", "The hull is built from a list of measured and predicted phases of these elements, in the same method. Most of those were relaxed by a learned potential and then loosely by DFT, which in a few left the potential's cell as it was.", "The energies of the metals with a U, and of O₂, F₂ and Cl₂, each have a shift that is fitted to measured formation enthalpies.", "In our tests on fluorides of Cr and Co, the method favoured the metal's higher valence by about 0.2 eV per metal atom, which bears on the energy above the hull.", "The formation energy is relative to bcc Li, V's fitted energy, O₂'s fitted energy and F₂'s fitted energy.", "The relaxed crystal is itself among the listed phases, one from the Materials Project.", "Its gap is called direct or indirect in the zone of the magnetic cell, which is twice as large as the crystal's primitive cell and folds its bands.", "In our tests on oxides, the gap in r²SCAN with a U missed measured ones by 0.5 eV on average, and was about as often too wide as too narrow.", "r²SCAN+U can choose the wrong magnetic order, or give one to a crystal that really has none.", "With a U, an order of the d orbitals can distort a crystal far more than it really does."], "caution": "Some of these results are doubtful; see the notes after them.", "values": {"formation_energy_eV_per_atom": -2.711, "energy_above_hull_meV_per_atom": 4, "band_gap_eV": 1.13, "gap_is_direct": false, "least_direct_gap_eV": 1.46, "density_g_per_cm3": 3.7, "volume_Å3_per_atom": 8.67, "magnetic_order": "antiferromagnetic", "kind_of_order_is_decided_in_this_method": false, "net_moment_μB_per_formula_unit": 0.0, "dimensions_of_bonding": 3, "is_polar": false, "nearest_neighbours_Å": {"V–O": 2.0, "Li–F": 2.02}, "neighbours": {"Li": "3 F (2 at 2.02 and 1 at 2.03 Å) and 3 O at 2.12 Å [LiF₃O₃ octahedron]", "V": "6 O (4 at 2.00 and 2 at 2.06 Å) [VO₆ octahedron]", "O": "3 V (2 at 2.00 and 1 at 2.06 Å) and 3 Li at 2.12 Å", "F": "6 Li (4 at 2.02 and 2 at 2.03 Å)"}, "shortest_distances_of_other_pairs_Å": {"Li–Li": 2.82, "V–V": 2.89, "Li–V": 2.94}, "lowest_mixture_of_other_formulas": [{"formula": "LiVO2", "space_group": "R-3m", "share_of_atoms": 0.667, "formation_energy_eV_per_atom": -2.481, "structure_is_from": "the Materials Project"}, {"formula": "LiF", "space_group": "Fm-3m", "share_of_atoms": 0.333, "formation_energy_eV_per_atom": -3.182, "structure_is_from": "the Materials Project"}], "energy_above_that_mixture_meV_per_atom": 4}, "structure": {"cell": {"a": 5.044, "b": 2.892, "c": 7.137, "beta": 90.6}, "sites": [["Li", "4i", 0.3323, 0, 0.3408], ["V", "2a", 0, 0, 0], ["O", "4i", 0.3382, 0, 0.8419], ["F", "2c", 0, 0, 0.5]], "relaxed_in": "r²SCAN+U (U = 1 eV on V)", "before_relaxation": {"source": "a calculated one from the Materials Project", "space_group": "P-3m1", "cell": {"a": 2.966, "c": 7.263}, "sites": [["Li", "2d", "1/3", "2/3", 0.3399], ["V", "1a", 0, 0, 0], ["O", "2d", "1/3", "2/3", 0.8436], ["F", "1b", 0, 0, 0.5]]}}, "notes_on_the_results": {"notes": ["The crystal's structure is within 0.1 Å of space group P-3m1.", "The crystal's relaxation began in space group P-3m1 with 6 atoms in the primitive cell, and didn't keep that symmetry.", "Through its 3 O and 3 F, Li shares edges with 9 Li and 3 V, and corners with 3 Li (Li–F–Li 180°) and 3 V. Through its 6 O, V shares edges with 6 Li and 6 V, and corners with 6 Li.", "The magnetic order is undecided, since the states that were compared may fill their orbitals differently.", "Occupations of the d shells' natural orbitals, out of 1 for each spin, with U = 1 eV on V: V, majority 0.97, 0.94, 0.27, 0.24, 0.17 and minority 0.24, 0.21, 0.12, 0.10, 0.09.", "The electrons with a U may settle in several states, and this is the lowest that a search found in this cell. The orbitals with a U have less symmetry than the starting structure, and the atoms were free to follow."]}, "run_times": {"relaxation_and_ground_state": ["r²SCAN+U single point, 12 runs: from 4 s (6 atoms, 243 k-points, spin-polarised, light settings) to 11 s (12 atoms, 128 k-points, spin-polarised, light settings) on 4 vCPUs, summing to 88 s.", "r²SCAN+U single point, 6 runs (spin-polarised): from 6 s to 16 s (both of those: 24 atoms, 64 k-points, light settings) on 16 vCPUs, summing to 58 s.", "r²SCAN+U search for the lowest filling of the orbitals, 2 runs (spin-polarised, light settings): 5 s (6 atoms, 50 k-points) and 13 s (12 atoms, 30 k-points) on 4 vCPUs (Intel Xeon).", "r²SCAN+U relaxation (6 atoms, 243 k-points, spin-polarised, 7 steps): 9 s on 4 vCPUs (AMD EPYC).", "r²SCAN+U relaxation (12 atoms, 96 k-points, spin-polarised, 7 steps): 15 s on 16 vCPUs (Intel Xeon).", "r²SCAN+U single point with band energies, 3 runs (12 atoms, 360 k-points, spin-polarised): from 7 s (bands at 36 k-points) to 11 s (bands at 159 k-points) on 16 vCPUs (Intel Xeon), summing to 27 s.", "Together these used 34 vCPU-minutes."]}}